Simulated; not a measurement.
{"title": "A matched pair for the selective deposition of HfO₂: Hf(NMe₂)₄, with BuSH as the inhibitor, on W(110) and on AlN", "precursor": "Hf(NMe₂)₄ [tetrakis(dimethylamido)hafnium]", "inhibitor": "BuSH [butanethiol]", "co-reactant": "H₂O [water]", "series": ["Selective deposition: Hf(NMe₂)₄ [tetrakis(dimethylamido)hafnium], after each inhibitor, on two surfaces. The first is bare W(110), and the second is AlN(0001), with NH₂ on three in four of the top Al atoms and NH₃ on the rest", "Selective deposition: Hf(NMe₂)₄ [tetrakis(dimethylamido)hafnium], after BuSH [butanethiol], on two surfaces. The first is bare W(110), and the second is each member in turn"], "method": "Plane-wave PAW DFT, on periodic slabs. Learned potentials quenched any glass and proposed the poses and paths, and r²SCAN+rVV10 refined the lowest, so it gives the structures, bond lengths and charges. The other functionals' energies are single points on those structures, with hybrids only where the slab has a gap. A lower pose or path may exist, and only a few sorts of first reaction were searched. On a layer those were up to three sorts at what is left of the surface, and one attack on the inhibitor.", "known_errors": "Such calculations failed our test of whether they predict a measured selectivity. A kinetic rule, which we fixed beforehand, turned their energies into a call of growth on one surface, on the other, or with no selectivity. It was right for 22 of 50 published cases (44%), where always saying “no selectivity” is right for 25. Of the 25 selective cases it got 6 and had 3 backwards, and it called 9 of the other 25 selective. Where all the functionals agreed it was right for 19 of 38. On 24 further cases it got 11, as does that same guess. This tests the slabs, the energies and that rule together, and says nothing of any one energy's accuracy. The simpler comparisons of rates that are given here weren't tested themselves, and neither they nor the methods' agreement should be read as a forecast of whether or where a film grows. Each surface is one small, ideal patch, which is taken to stay as it is. A rate is that of the most reactive site that was found, however scarce, so a face with few such sites can seem as reactive as one with many. Steps, grain boundaries, dirt, later reactions, the precursor's decomposition in the gas and the growth of nuclei are left out, so a ratio of first steps' rates isn't a film's selectivity. This method's transition states missed our check against measurements: r²SCAN+rVV10 put 18 of 19, mostly of small molecules on silicon and metals, lower against the gas than experiments do, and was off by 0.38 eV on average (76% of their mean size, or 3.7 decades in a rate at 250 °C), and rev-vdW-DF2 by 0.30 eV (59%). A second check judged r²SCAN+rVV10's mean errors by pass marks that we fixed beforehand. Its measurements are mostly of small molecules, and its desorptions mostly of weakly bound ones, near 200 K. The 55 free-energy barriers to desorption from metals were 22% off, mostly too high, which passes, but is no better than guessing one value for all (rev-vdW-DF2 was 30% off, mostly too low, and misses). Without Au and Ag r²SCAN+rVV10's error is 32%, which would miss. The 31 on bare oxides and graphite were 18% off, which passes (rev-vdW-DF2 was 29% off, and misses). The 20 prefactors of desorption were 1.5 decades off, mostly too high, which only just passes, but is no better than guessing one value for all. The 16 free-energy barriers to a first reaction on metals were 26% off, mostly too low, which misses (rev-vdW-DF2 was 26% off, mostly too low, and misses). The 14 free-energy barriers to a layer's decomposition on metals were 51% off, mostly too high, which misses, and is no better than guessing one value for all (rev-vdW-DF2 was 50% off, and misses). The worst was four times too high, in a perfect layer that left its fragments no free site, and 3 more layers gave no value. The 10 chances that a precursor reacts at a collision were 4.2 decades off, too high in 8, which misses, and is no better than guessing one value for all (rev-vdW-DF2 was 4.0 decades off, too high in 8, and misses). About half of those references are our estimates from the dose that saturates a face, whereas the calculation is for its best site. The 12 chances that H₂ or CH₄ reacts at a collision with a metal were 1.6 decades off, too high in 12, which passes (rev-vdW-DF2 was 1.0 decades off, too high in 10, and passes). The 43 full layers' densities were 27% off, which misses. On metals the outcome was right for 42 of 43 molecules that react on heating, and 18 of 27 that leave whole, which misses. Another 5 of its slowest cases hadn't ended. No rate was checked for a precursor of Mo, Ru or Hf, on a native oxide, or for any precursor on a layer.", "definitions": "Energies are electronic ones, in eV, with no zero-point term. A binding energy, a top and a reaction energy count from the surface and the molecule apart, and are negative where they lie lower. A reaction's top is its highest saddle, or what stands in for one, and its products may lie higher still. Its barrier is that top above the whole molecule's bound state, as it's given. No barrier was searched between that state and the gas or a path's start, so the desorption barrier is taken as the binding's size. A reaction's values are those of the site where its path was followed, and its product may lie lower at another. A table of the fastest reaction's rates takes each method's own fastest at each temperature. But on a layer each reaction's way in from the gas was followed too, and gives the top where it's the harder step. A layer's loss counts from the intact layer, with any co-reactant apart. It's that of one of the better-held molecules, so a weaker one may go sooner, and the last ones later. A method that has no value for it is given r²SCAN+rVV10's in the fates. Those and the uptakes are a freshly dosed layer's, before any co-reactant. A star marks what is bound to the surface, and ·H a molecule or ligand that has taken up a hydrogen.", "rates": {"about": "Rates are by transition-state theory, from each named method's energies on r²SCAN+rVV10's structures, with a value for each temperature. The spread is the range of the methods' logarithms. rev-vdW-DF2 and optB88-vdW are close kin, so their agreement shows little. Gases are ideal, with their translation, rigid rotation, symmetry number and spin. Calculated vibrations are r²SCAN+rVV10's harmonic ones, of the whole molecule and of the surface's light atoms that it engages. A small imaginary one counts as real, and any under 50 cm⁻¹ is raised to that. Estimated vibrations come from a rule of ours, which turns a gas's rigid motions into soft vibrations and is fitted to calculated ones, so their prefactors are only typical ones. On 919 calculated states, most of them outside that fit, it misses the free energy's thermal part by 12% on average (about 13-fold in a rate at 280 °C), and by far more with bulky ligands, so it's shifted to match a like calculated state where there is one. For a bulky precursor that is bonded or reacting on an insulator's layer, that shift instead comes from fits of ours to how tightly its structure is held, made on about 4,000 calculated states. With each face left out in turn, they miss those states' thermal part by 5% on average (about threefold in a rate at 250 °C). They're less sure in the most crowded states, and at a top that is no saddle. On a conductor's layer the same fits are used, and are less sure, since they were made on insulators. They're corrected there by half of their mean miss on the clean face, for that precursor or else for others. Every site is taken to cover 0.2 nm², to match the calculated one, to ignore its neighbours and to trap each molecule that strikes it while it's empty. Desorption follows from that by detailed balance. “At once” marks a constant over kT/h, about 10¹³ s⁻¹, where this theory fails and no spread is given. A reaction's rate is how fast an unreacted site is converted for good, if that were its only reaction. A product can fall back until its by-product leaves, or until a further step uses it up, which is assumed to take a second. Only the time that a site spends unreacted is counted, so a rate can exceed that step's. A reaction with no barrier, whose product lies below the bound molecule, is taken straight from the gas, with no wait as that molecule, so its rate is an upper limit. A layer's group that leaves as a molecule counts as lost only once it's in the gas. An H atom that splits off an arriving molecule on a metal is assumed not to return. The rate includes the wait for a molecule, so it can't exceed the collisions, and methods that all reach that limit may still differ on the barrier. Tunnelling, other conformers and a weakly bound molecule's free gliding are left out, so the spread isn't the whole error. These are single steps on an ideal face, and not rates of growth.", "celsius": [150, 250, 350], "pressures_Pa": {"precursor": 10, "inhibitor": 100, "co-reactant": 100}}, "surfaces": {"W(110)": {"is": "bare W(110)", "work_function_eV": {"r²SCAN+rVV10": 4.99}}, "AlN": {"is": "AlN(0001), with NH₂ on three in four of the top Al atoms and NH₃ on the rest", "note": "The slab is undoped, so the field of the crystal's spontaneous polarisation isn't screened by carriers. Its lowest empty level lies at its back, which narrows its gap and can take an adsorbate's electron.", "slab's_band_edges_from_the_vacuum_eV": {"r²SCAN+rVV10": {"highest_filled": -5.23, "lowest_empty": -2.34}, "HSE06-D3(BJ)": {"highest_filled": -5.87, "lowest_empty": -2.4}}}}, "precursor_on_the_clean_surfaces": {"W(110)": {"cell": "1.13 nm², 64 atoms before the gas, 3×3 k-points and 510 eV", "whole_molecule": {"held_by": "3 bonds between its Hf and the face's W and 3 bonds between its N and the face's W", "shortest_distances_Å": {"its Hf to the face's W": 2.97, "its N to the face's W": 2.3}, "its_most_stretched_bond": "Hf–N, by 7%", "bader_charge_of_the_bound_molecule_e": -0.37, "binding_energy_eV": {"r²SCAN+rVV10": -4.02, "rev-vdW-DF2": -3.41, "optB88-vdW": -3.36, "spread": "0.66 eV (16%)"}, "vibrations": "calculated", "desorption": {"log10_prefactor_per_second_at_250_C": 23.8, "log10_rate_constant_per_second": {"r²SCAN+rVV10": [-23.7, -14.6, -8.5], "rev-vdW-DF2": [-16.6, -8.8, -3.6], "optB88-vdW": [-15.9, -8.3, -3.2], "spread": [7.8, 6.3, 5.3]}}}, "fastest_reaction_by_r²SCAN+rVV10_at_250_C": {"equation": "Hf(NMe₂)₄ → C₈H₂₃HfN₄* + H*, by C–H scission", "sort": "scission of one of its C–H bonds", "lengths_at_its_top_Å": {"C–H, parting": 1.48}, "bader_charge_of_the_gas's_atoms_at_its_end_e": -1.24, "reaction_energy_eV": {"r²SCAN+rVV10": -4.89, "rev-vdW-DF2": -4.13, "optB88-vdW": -3.96, "spread": "0.93 eV (19%)"}, "vibrations": "calculated", "log10_prefactor_per_second_at_250_C": 13.2}, "other_reactions": [{"equation": "Hf(NMe₂)₄ → Hf(NMe₂)₃* + NMe₂*", "doubts": ["Some of these results are doubtful; see the notes after them."], "r²SCAN+rVV10": {"reaction_energy_eV": -4.24}, "notes_on_the_results": {"doubts": ["At 250 °C its product mostly falls back.", "One of its bonds parts where no saddle was located, so its saddle is that of another stage."]}}]}, "AlN": {"cell": "1.00 nm², 144 atoms before the gas, 1×1 k-points and 510 eV", "whole_molecule": {"held_by": "no bond or hydrogen bond, going by distances", "shortest_distances_Å": {"its H to the face's H": 2.07}, "bader_charge_of_the_bound_molecule_e": 0.0, "binding_energy_eV": {"r²SCAN+rVV10": -0.78, "rev-vdW-DF2": -0.64, "optB88-vdW": -0.98, "HSE06-D3(BJ)": -0.8, "ωB97M-V": -0.89, "spread": "0.34 eV (44%)"}, "vibrations": "calculated", "desorption": {"log10_rate_constant_per_second": {"r²SCAN+rVV10": [11.8, "at once", "at once"], "rev-vdW-DF2": ["at once", "at once", "at once"], "optB88-vdW": [9.5, 11.5, 12.8], "HSE06-D3(BJ)": [11.6, "at once", "at once"], "ωB97M-V": [10.6, 12.4, "at once"]}}}, "fastest_reaction_by_r²SCAN+rVV10_at_250_C": {"equation": "N–H* + Hf(NMe₂)₄ → N–Hf(NMe₂)₃* + HNMe₂", "doubts": ["Some of these results are doubtful; see the notes after them."], "sort": "exchange of its NMe₂ with the face's N–H", "lengths_at_its_top_Å": {"N–H, parting": 1.39, "H–N, forming": 1.22, "Hf–N, forming": 2.54}, "reaction_energy_with_the_by_product_in_the_gas_eV": {"r²SCAN+rVV10": -1.3, "rev-vdW-DF2": -0.94, "optB88-vdW": -1.22, "HSE06-D3(BJ)": -1.4, "ωB97M-V": -1.63, "spread": "0.69 eV (53%)"}, "desorption_barrier_of_the_by_product_eV": "The products lie under 0.1 eV higher apart than where the path ended, which may be a strained state.", "vibrations": "calculated", "log10_prefactor_per_second_at_250_C": 11.1, "notes_on_the_results": {"doubts": ["A neighbouring proton served, and at the path's end its group hasn't got the reacting group's own in return.", "On its path the molecule comes near its periodic image, so the values include that contact."]}}}}, "inhibitor_on_the_clean_surfaces": {"W(110)": {"cell": "1.13 nm², 64 atoms before the gas, 3×3 k-points and 510 eV", "whole_molecule": {"held_by": "2 bonds between its S and the face's W", "shortest_distances_Å": {"its S to the face's W": 2.42}, "bader_charge_of_the_bound_molecule_e": -0.22, "binding_energy_eV": {"r²SCAN+rVV10": -2.16, "rev-vdW-DF2": -1.87, "optB88-vdW": -1.83, "spread": "0.33 eV (15%)"}, "vibrations": "calculated", "desorption": {"log10_prefactor_per_second_at_250_C": 18.3, "log10_rate_constant_per_second": {"r²SCAN+rVV10": [-6.5, -1.8, 1.4], "rev-vdW-DF2": [-3.0, 1.1, 3.8], "optB88-vdW": [-2.5, 1.5, 4.2], "spread": [4.0, 3.3, 2.8]}}}, "fastest_reaction_by_r²SCAN+rVV10_at_250_C": {"equation": "BuSH → SBu* + H*, by S–H scission", "doubts": ["Some of these results are doubtful; see the notes after them."], "sort": "scission of its S–H bond", "bader_charge_of_the_gas's_atoms_at_its_end_e": -1.09, "reaction_energy_eV": {"r²SCAN+rVV10": -3.86, "rev-vdW-DF2": -3.41, "optB88-vdW": -3.32, "spread": "0.54 eV (14%)"}, "vibrations": "calculated", "notes_on_the_results": {"doubts": ["No barrier was found on the path to its product, so its rate is an upper limit."]}}, "other_reactions": [{"equation": "BuSH → C₄H₉* + S* + H*, in which further bonds part too", "doubts": ["Some of these results are doubtful; see the notes after them."], "r²SCAN+rVV10": {"reaction_energy_eV": -5.55}, "notes_on_the_results": {"doubts": ["Bonds other than its own changed too, and the energies include that.", "A path with a saddle 0.62 eV lower was passed over, for its poorer product or its other stages.", "Its reaction energy is that of a lower form of the product, to which no way was calculated."]}}]}, "AlN": {"cell": "1.00 nm², 144 atoms before the gas, 1×1 k-points and 510 eV", "whole_molecule": {"held_by": "1 hydrogen bond between its H and the face's N", "shortest_distances_Å": {"its H to the face's N": 2.36}, "bader_charge_of_the_bound_molecule_e": -0.02, "binding_energy_eV": {"r²SCAN+rVV10": -0.55, "rev-vdW-DF2": -0.48, "optB88-vdW": -0.66, "HSE06-D3(BJ)": -0.57, "ωB97M-V": -0.57, "spread": "0.18 eV (33%)"}, "vibrations": "calculated", "desorption": {"log10_prefactor_per_second_at_250_C": 17.1, "log10_rate_constant_per_second": {"r²SCAN+rVV10": [11.8, 12.8, "at once"], "rev-vdW-DF2": [12.6, "at once", "at once"], "optB88-vdW": [10.5, 11.8, 12.6], "HSE06-D3(BJ)": [11.5, 12.6, "at once"], "ωB97M-V": [11.4, 12.5, "at once"], "spread": [2.1, null, null]}}}, "fastest_reaction_by_r²SCAN+rVV10_at_250_C": {"equation": "NH₂* + BuSH → SBu* + NH₃", "doubts": ["Some of these results are doubtful; see the notes after them."], "sort": "condensation of its S–H with the face's N–H group", "lengths_at_its_top_Å": {"S–H, parting": 2.48, "H–N, forming": 1.02, "Al–S, forming": 5.35}, "reaction_energy_with_the_by_product_in_the_gas_eV": {"r²SCAN+rVV10": 0.23, "rev-vdW-DF2": 0.22, "optB88-vdW": 0.18, "HSE06-D3(BJ)": 0.03, "spread": "0.20 eV (87%)"}, "desorption_barrier_of_the_by_product_eV": {"r²SCAN+rVV10": 0.27, "rev-vdW-DF2": 0.26, "optB88-vdW": 0.32, "HSE06-D3(BJ)": 0.28, "spread": "0.06 eV (22%)"}, "vibrations": "calculated", "log10_prefactor_per_second_at_250_C": 13.0, "notes_on_the_results": {"doubts": ["Its saddle is very loose, or another motion's."]}}}}, "inhibitor_layers": {"W(110)": {"form": "a layer of C₄H₉S from BuSH, held by S–W bonds (BuSH → C₄H₉S* + ½ H₂)", "molecules_in_the_cell": 9, "molecules_per_nm2": 6.1, "height_Å": 8.1, "bonds_to_the_face": {"S–W": {"for_each_molecule": 2.9, "mean_Å": 2.48}}, "share_of_the_face_hidden_from_above": 0.99, "widest_opening_from_above_Å": 0.4, "widest_opening_with_one_missing_Å": 3.0, "energy_of_adding_the_first_eV": {"r²SCAN+rVV10": -2.84, "rev-vdW-DF2": -2.58, "optB88-vdW": -2.56, "spread": "0.28 eV (10%)"}, "loss_by_heat": {"equation": "C₄H₉S* → C₄H₉* + S*", "doubts": ["Some of these results are doubtful; see the notes after them."], "vibrations": "calculated and estimated", "notes_on_the_results": {"doubts": ["By r²SCAN+rVV10 at 250 °C its product mostly falls back, so its rate of crossing is an upper limit on its decomposing by this path.", "In C₄H₉S* → C₄H₉* + S* nothing was followed to the gas. Its products were reached by no joined path, and may still lie far above their lowest places. So the molecule may decompose nearly as fast as it crosses that top.", "Its reaction energy is that of a lower form of the product, to which no way was calculated.", "The layer is crowded, in that its weakest molecule gains 0.6 eV less than a lone one in r²SCAN+rVV10. Any one molecule's loss can relieve that, so a fast loss may only thin the layer."]}}, "loss_by_H₂O": {"equation": "C₄H₉S* + H₂O → BuSH + OH*", "doubts": ["Some of these results are doubtful; see the notes after them."], "note": "In r²SCAN+rVV10 its top is crossed far faster than this, and the rate is set by the escape of what leaves.", "vibrations": "calculated", "notes_on_the_results": {"doubts": ["This is of H₂O's binding. The face has rearranged under the bound molecule, in that 1 of its W–S bonds parted. The binding includes that, and no barrier to it was searched for.", "The layer is crowded, in that its weakest molecule gains 0.6 eV less than a lone one in r²SCAN+rVV10. Any one molecule's loss can relieve that, so a fast loss may only thin the layer."]}}}, "AlN": {"no_layer": "No layer was built, since by r²SCAN+rVV10 the whole molecule leaves within a second even at 100 °C, and no reaction that was found would leave a lasting product within an hour at 1 kPa and up to 400 °C."}}, "precursor_on_a_full_layer": {"W(110)": {"note": "These take the layer as given, though r²SCAN+rVV10 doesn't show it to stay at 150 or 250 or 350 °C.", "cell": "1.48 nm², with 210 atoms in the slab and its layer, 2×2 k-points and a cutoff of 510 eV", "whole_molecule": {"held_by": "no bond or hydrogen bond, going by distances", "shortest_distances_Å": {"its H to an inhibitor's H": 2.23}, "height_of_its_Hf_above_the_undisturbed_layer's_highest_heavy_atom_Å": 4.3, "bader_charge_of_the_bound_molecule_e": 0.01, "binding_energy_eV": {"r²SCAN+rVV10": -0.49, "rev-vdW-DF2": -0.42, "optB88-vdW": -0.67, "spread": "0.25 eV (51%)"}, "vibrations": "estimated", "desorption": {"log10_rate_constant_per_second": {"r²SCAN+rVV10": ["at once", "at once", "at once"], "rev-vdW-DF2": ["at once", "at once", "at once"], "optB88-vdW": [12.4, "at once", "at once"]}}}}}, "precursor_on_a_layer_with_one_molecule_missing": {"W(110)": {"note": "These take the layer as given, though r²SCAN+rVV10 doesn't show it to stay at 150 or 250 or 350 °C.", "cell": "1.48 nm², with 196 atoms in the slab and its layer, 2×2 k-points and a cutoff of 510 eV", "whole_molecule": {"held_by": "no bond or hydrogen bond, going by distances", "shortest_distances_Å": {"its N to an inhibitor's H": 2.6}, "height_of_its_Hf_above_the_undisturbed_layer's_highest_heavy_atom_Å": 3.1, "bader_charge_of_the_bound_molecule_e": 0.01, "binding_energy_eV": {"r²SCAN+rVV10": -0.66, "rev-vdW-DF2": -0.57, "optB88-vdW": -0.87, "spread": "0.30 eV (45%)"}, "vibrations": "estimated", "desorption": {"log10_rate_constant_per_second": {"r²SCAN+rVV10": [12.6, "at once", "at once"], "rev-vdW-DF2": ["at once", "at once", "at once"], "optB88-vdW": [10.1, 11.8, 13.0]}}}, "fastest_reaction_by_r²SCAN+rVV10_at_250_C": {"equation": "Hf(NMe₂)₄ → C₈H₂₃HfN₄* + H*, by C–H scission", "doubts": ["Its way in between the inhibitors wasn't followed all the way from the gas, and may have a higher point.", "Some of these results are doubtful; see the notes after them."], "sort": "scission of one of its C–H bonds", "lengths_at_its_top_Å": {"C–H, parting": 1.94}, "reaction_energy_eV": {"r²SCAN+rVV10": 0.34, "rev-vdW-DF2": 0.52, "optB88-vdW": 0.22, "spread": "0.30 eV (88%)"}, "vibrations": "estimated", "log10_prefactor_per_second_at_250_C": 8.5, "notes_on_the_results": {"doubts": ["Its saddle wasn't followed down to the reactants and the products.", "Its product has a HfC₈H₂₃N₄ with no bond to the face or the layer. Whether that would stay wasn't calculated.", "The search met a form of the layer that lies 0.20 eV below the one that it was given, and its energies count from that."]}}, "notes_on_the_results": {"doubts": ["The search met a form of the layer that lies 0.20 eV below the one that it was given, and its energies count from that."]}}}, "comparison": {"about": "These are calculated steps on ideal slabs, and no forecast of whether or where a film grows, even where the methods agree. A rule that we built on such steps called 22 of 50 published cases of selective deposition rightly (44%), where always saying “no selectivity” gets 25. What follows comes from the same states as the rates above. The precursor's uptake is how often an empty site gains it for at least a second. Where the bound molecule stays that long, every collision is assumed to count, less any that a calculated saddle before that state turns back. Otherwise it's the collisions times the chance of its likeliest reaction that leaves its central atom there. It has a range where a product can fall back or carry that atom off, or where the whole molecule, if it ignored its neighbours, would fill most sites but leaves within a second, as the further step that uses that state up takes a second or no time. Where r²SCAN+rVV10 has a by-product leave within that second, its calculated exit is the further step, and gives no range. By our own criterion the inhibitor stays where a lone molecule takes the layer's form within 100 s at 100 Pa, and then can't return to the gas within a second. A form that loses an H to a metal, or an acidic one to a bare metallic nitride's N or a metal's adsorbed O (whose hop to the metal is assumed), stays instead unless it's over 0.2 eV uphill in free energy, with that H adsorbed or gone as H₂ at 0.1 Pa, and always where we lack the H's energy. The layer is then taken to be complete, unless heat removes one of its molecules, or takes one over the top of a scission on a metal (other than a β hydrogen's), within a second, which may only thin it, and the precursor then has no rate. Nor has it where a form that wouldn't last crosses such a top, or loses one of two fragments other than H, sooner than it returns to the gas. Otherwise, where no form stays the surface is taken to be clean, though a few molecules may still break there, and where only another form does, whose layer wasn't calculated, the precursor has no rate. A layer is full by our own cut-off on what a further molecule gains, and a missing molecule's site is as it was before the inhibitor came. Further bonds, cross-links and reactions of a molecule's leftover ligands are left out, and only a few sorts of loss were searched. A form that has given off a by-product is assumed not to return, though on a hydroxylated oxide it might, by taking a neighbouring OH's proton.", "the_inhibitor's_fate": {"W(110)": {"r²SCAN+rVV10": ["thins or decomposes", "thins or decomposes", "thins or decomposes"], "rev-vdW-DF2": ["thins or decomposes", "thins or decomposes", "thins or decomposes"], "optB88-vdW": ["thins or decomposes", "thins or decomposes", "thins or decomposes"]}, "AlN": {"r²SCAN+rVV10": ["reacts too slowly to stay", "reacts too slowly to stay", "reacts too slowly to stay"], "rev-vdW-DF2": ["reacts too slowly to stay", "reacts too slowly to stay", "reacts too slowly to stay"], "optB88-vdW": ["reacts too slowly to stay", "reacts too slowly to stay", "reacts too slowly to stay"], "HSE06-D3(BJ)": ["reacts too slowly to stay", "reacts too slowly to stay", "reacts too slowly to stay"]}}, "log10_of_the_precursor's_uptake_on_W(110)_over_that_on_AlN": {"without the inhibitor": {"r²SCAN+rVV10": [8.2, 8.2, 8.2], "rev-vdW-DF2": [11.4, 10.8, 10.4], "optB88-vdW": [7.1, 7.3, 7.4], "spread": [4.3, 3.5, 3.0]}}, "at_250_C": {"without the inhibitor": "By r²SCAN+rVV10, on W(110) the precursor binds by 4.0 eV and stays, and is assumed to be taken up at every collision, which is an upper limit, as any barrier on its way in is left out. On AlN the precursor is taken up by reacting (N–H* + Hf(NMe₂)₄ → N–Hf(NMe₂)₃* + HNMe₂), at about 10^-4 s⁻¹. Its calculated uptake is at least tenfold faster on W(110) by all 3 methods."}}, "run_times": {"about": "Measured hours of all the calculations that this pair draws on, most of which other records share. A card is a GPU.", "programs": ["dft", "dft", "PET-MAD-S 1.6.0", "dft-python", "simple-dftd3 1.7"], "r²SCAN+rVV10": {"core_hours": 1561.88}, "rev-vdW-DF2": {"core_hours": 228.57}, "optB88-vdW": {"core_hours": 246.81}, "HSE06-D3(BJ)": {"core_hours": 0.16, "card_hours": 0.06}, "ωB97M-V": {"core_hours": 0.29, "card_hours": 0.06}, "searches, and other runs": {"core_hours": 623.7, "card_hours": 0.18}}}